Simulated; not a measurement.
{"formula": "Bi2GeSe4", "space_group": "R3m", "property": "surface energy and band edges", "of": {"face": "(0 0 0 1)", "terminations": ["Se, with Ge at 1.22 Å beneath it as cut", "Se, with Bi at 1.58 Å beneath it as cut"]}, "method": {"name": "r²SCAN+rVV10 on a slab", "program": "dft"}, "notes": ["The cut breaks no bond between nearest neighbours.", "The slab's two sides differ, so its energy and stress are their means, and any pair of numbers is in the order of the terminations.", "The slab is bare and stoichiometric. A learned potential (PET-OMat) chose its cut.", "The values leave out spin–orbit coupling.", "The remaining notes are on the crystal's structure and ground state.", "Without spin–orbit coupling, the gap in r²SCAN+rVV10 of a compound of Pb, Bi or Po can be far wider than the real one, as it is in PbTe and Bi₂Te₃.", "With spin–orbit coupling a gap in r²SCAN+rVV10 is usually too narrow, so it needn't be nearer the real one than the gap without."], "caution": "Some of these results are doubtful; see the notes after them.", "values": {"mean_surface_energy_J_per_m2": null, "ionisation_energy_eV": null, "electron_affinity_eV": null}, "structure": {"cell": {"a": 4.068, "c": 39.996}, "sites": [["Bi", "3a", 0, 0, 0], ["Bi", "3a", 0, 0, 0.4317], ["Ge", "3a", 0, 0, 0.5709], ["Se", "3a", 0, 0, 0.1378], ["Se", "3a", 0, 0, 0.2927], ["Se", "3a", 0, 0, 0.7147], ["Se", "3a", 0, 0, 0.8736]], "relaxed_in": "r²SCAN+rVV10", "starting_structure": "a calculated one, made by putting other elements into a structure from the Materials Project or the Crystallography Open Database and relaxing it with the learned potential PET-OMat", "slab": {"atoms": 14, "thickness_A": 26.7, "surface_cell": {"a": 4.07, "b": 4.07, "gamma": 120.0}}}, "ground_state": {"method": "r²SCAN+rVV10", "program": "dft", "energy_above_hull_meV_per_atom": 47, "magnetic_order": "none"}, "notes_on_the_results": {"notes": ["As cut, the slab seems to have an electric field inside, from a polar cut or from charge that passes between its sides, and it wasn't relaxed. Another termination of this face needn't have one. Such a field tilts a slab's levels, and makes its energy depend on its thickness. So its figures are unreliable, and none is given as a value.", "The remaining notes are on the crystal's structure and ground state.", "Another structure of this formula, one built by analogy with a form of PbBi₂Se₄, in space group R-3m, lies 20 meV per atom below the crystal."], "on_the_method": {"known_error": "None applies, since it gives no value."}}, "run_times": {"this_property": ["The learned potential PET-OMat, first guess at the structure, which DFT may not use (7 atoms): 8 s on 4 vCPUs (Intel Xeon).", "The learned potential PET-OMat, screening and relaxations of candidate slabs (at most 128 atoms, 15 faces): 3.5 min on 16 vCPUs (AMD EPYC).", "r²SCAN+rVV10 single point, 2 runs: 17 s (7 atoms, 147 k-points) and 18 s (14 atoms, 49 k-points, cell with vacuum) on 4 vCPUs (AMD EPYC).", "r²SCAN+rVV10 single point, 2 runs: 17 s (14 atoms, 196 k-points, cell with vacuum) and 23 s (7 atoms, 980 k-points) on 16 vCPUs (AMD EPYC).", "r²SCAN+rVV10 single point with band energies, 2 runs (7 atoms, bands at 1 k-point): 9 s (98 k-points) and 9 s (100 k-points) on 4 vCPUs (AMD EPYC).", "HSE06 single point with band energies (7 atoms, 100 k-points, bands at 3 k-points): 74 s on 16 vCPUs (Intel Xeon).", "Together these used 90 vCPU-minutes."]}}